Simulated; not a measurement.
{"formula": "LiTaO3", "space_group": "R3c", "property": "surface energy and band edges", "of": {"face": "(0 1 -1 2)", "terminations": ["O, with Ta at 0.59 Å beneath it as cut", "Li, with O at 0.32 Å beneath it as cut"]}, "method": {"name": "r²SCAN on a slab", "program": "dft"}, "notes": ["The cut breaks 21.3 Li–O (2.04 to 2.27 Å) and 7.1 Ta–O (2.07 Å) bonds per nm², for the two new faces together.", "The slab's two sides differ, so its energy and stress are their means, and any pair of numbers is in the order of the terminations.", "The slab is bare and stoichiometric. A learned potential (PET-OMat) chose its cut.", "The values leave out spin–orbit coupling.", "The remaining notes are on the crystal's structure and ground state.", "In a wide-gap oxide of Ti, V, Nb, Ta, Mo or W, the gap in r²SCAN is typically 0 to 15% below the measured edge of absorption, by our tests.", "With spin–orbit coupling a gap in r²SCAN is usually too narrow, so it needn't be nearer the real one than the gap without."], "caution": "Some of these results are doubtful; see the notes after them.", "values": {"mean_surface_energy_J_per_m2": null, "ionisation_energy_eV": null, "electron_affinity_eV": null}, "structure": {"cell": {"a": 5.137, "c": 13.801}, "sites": [["Li", "6a", 0, 0, 0], ["Ta", "6a", 0, 0, 0.2169], ["O", "18b", 0.0472, 0.3437, 0.2857]], "relaxed_in": "r²SCAN", "starting_structure": "a measured one from the Crystallography Open Database", "slab": {"atoms": 50, "thickness_A": 18.7, "surface_cell": {"a": 5.14, "b": 5.47, "gamma": 90.0}}}, "ground_state": {"method": "r²SCAN", "program": "dft", "energy_above_hull_meV_per_atom": 0, "magnetic_order": "none"}, "notes_on_the_results": {"notes": ["As cut, the slab has an electric field inside, from a polar cut or from charge that passes between its sides, and it wasn't relaxed. Another termination of this face needn't have one. Such a field tilts a slab's levels, and makes its energy depend on its thickness. So its figures are unreliable, and none is given as a value.", "The remaining notes are on the crystal's structure and ground state.", "Learned potentials relaxed some other structures of this formula and put them higher, and DFT didn't calculate them, so one may still be lower."], "on_the_method": {"known_error": "None applies, since it gives no value."}}, "run_times": {"this_property": ["The learned potential PET-OMat, first guess at the structure, which DFT may not use (10 atoms): 10 s on 4 vCPUs (AMD EPYC).", "The learned potential PET-OMat, screening and relaxations of candidate slabs, 5 runs (at most 128 atoms): from 1.8 min (1 face) to 9.7 min (13 faces) on 16 vCPUs (AMD EPYC), summing to 20 min.", "r²SCAN single point, 13 runs: from 33 s (10 atoms, 1,980 k-points) to 11 min (80 atoms, 66 k-points, cell with vacuum) on 16 vCPUs (AMD EPYC), summing to 36 min.", "r²SCAN single point, 7 runs: from 6 s (10 atoms, 112 k-points) to 44 s (70 atoms, 3 k-points, cell with vacuum) on 4 vCPUs (AMD EPYC), summing to 94 s.", "r²SCAN single point (160 atoms, 36 k-points, cell with vacuum): 12 min on 32 vCPUs (AMD EPYC).", "r²SCAN relaxation in a fixed cell, 3 runs (cell with vacuum): from 5.5 min (70 atoms, 8 k-points, 5 steps) to 7.6 min (110 atoms, 8 k-points, 8 steps) on 16 vCPUs (AMD EPYC), summing to 19 min.", "r²SCAN single point with band energies (110 atoms, 8 k-points, bands at 18 k-points, cell with vacuum): 6.0 min on 16 vCPUs (AMD EPYC).", "r²SCAN single point with band energies (10 atoms, 4×4×4 k-mesh, bands at 1 k-point): 2 s on 4 vCPUs (AMD EPYC).", "HSE06 single point with band energies (10 atoms, 4×4×4 k-mesh, bands at 3 k-points): 14 s on 16 vCPUs (AMD EPYC).", "HSE06 single point (70 atoms, 3 k-points, cell with vacuum): 12 min on 16 vCPUs (AMD EPYC).", "Together these used 31 vCPU-hours.", "These runs were for 6 cuts of its faces together."]}}